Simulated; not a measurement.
{"formula": "Pd2ZrIn", "space_group": "Fm-3m", "property": "relaxed structure and ground state", "method": {"name": "PBE", "program": "dft", "in_general": "The crystal is relaxed with density functional theory in a plane-wave PAW code, using PBE, a GGA functional, with spin. DFT starts from a learned potential's guess (PET-MAD or PET-OMat) where that lies near the starting structure, and from the starting structure too where the guess goes far. A few collinear magnetic orders are tried wherever a moment survives, and the relaxation keeps the starting symmetry unless such an order lowers it. All this is at 0 K, for perfectly ordered crystals, without zero-point energy, spin–orbit coupling, a Hubbard U or long-range dispersion forces."}, "values": {"volume_Å3_per_atom": 18.19, "density_g_per_cm3": 9.56, "formation_energy_eV_per_atom": -0.696, "band_gap_eV": 0.0, "magnetic_order": "none"}, "structure": {"cell": {"a": 6.628}, "sites": [["Pd", "8c", 0.25, 0.25, 0.25], ["Zr", "4a", 0, 0, 0], ["In", "4b", 0.5, 0.5, 0.5]], "relaxed_in": "PBE", "starting_structure": "a calculated one from the Materials Cloud three-dimensional crystals database, as copied in the data set Massive Atomic Diversity", "before_relaxation": {"space_group": "Fm-3m", "cell": {"a": 6.531}, "sites": [["Pd", "8c", 0.25, 0.25, 0.25], ["Zr", "4a", 0, 0, 0], ["In", "4b", 0.5, 0.5, 0.5]]}}, "notes_on_the_results": {"notes": ["Relaxed Pd₂ZrIn: space group Fm-3m, 4 atoms in the primitive cell, 18.19 Å³ per atom, 9.56 g/cm³", "Neighbours: Pd has 4 Zr at 2.87 Å, 4 In at 2.87 Å and 6 Pd at 3.31 Å. Zr has 8 Pd at 2.87 Å and 6 In at 3.31 Å. In has 8 Pd at 2.87 Å and 6 Zr at 3.31 Å.", "Formation energy: −0.696 eV per atom, from fcc Pd (space group Fm-3m), hcp Zr (space group P6_3/mmc) and tetragonal In (space group I4/mmm).", "Magnetism: no moments. No lower state came from starting with parallel or opposed spins.", "Band gap (PBE): none, so it is a metal. The density of states at the Fermi level, averaged over about 0.1 eV, is 0.71 per eV per atom."]}, "run_times": {"this_calculation": ["PBE single point, 8 runs: from 3 s (4 atoms, 5×5×5 k-mesh, spin-polarised) to 8 s (4 atoms, 432 k-points, spin-polarised, light settings) on 4 vCPUs (AMD EPYC), summing to 34 s.", "PBE relaxation, 2 runs (4 atoms): 6 s (8×8×8 k-mesh, 5 steps) and 6 s (14×14×14 k-mesh, 2 steps) on 4 vCPUs (AMD EPYC).", "PBE single point with band energies (4 atoms, 9×9×9 k-mesh, bands at 108 k-points): 4 s on 4 vCPUs (AMD EPYC).", "Together these used 3.3 vCPU-minutes."]}}